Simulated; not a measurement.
{"formula": "VCoRuIr", "space_group": "Pmmm", "property": "magnetic moments under pressure", "method": {"name": "r²SCAN, from cells of slightly less and more volume with the shape and atoms relaxed, at 0 K", "program": "our DFT code", "known_error": "In our tests of r²SCAN on three strongly magnetic metals, the net moment's fall with pressure was within 12% of the measured one in two of them, but three times too small in YFe₂, and in 29 crystals whose d ln m/d ln V was 1 or more, another meta-GGA found no magnetic order in half, and typically differed by a factor of two in the rest."}, "notes": ["The values leave out spin–orbit coupling.", "The remaining notes are on the crystal's structure and ground state.", "r²SCAN puts the magnetic metals Cr, Fe and Co too low in energy beside many of their compounds, so one that has been made can seem unstable, most of all where that element is among its competing phases.", "r²SCAN can give a metal moments that are too large, or that the real one lacks, and can choose the wrong order."], "structure": {"cell": {"a": 3.596, "b": 3.762, "c": 3.779}, "sites": [["V", "1a", 0, 0, 0], ["Co", "1g", 0, 0.5, 0.5], ["Ru", "1f", 0.5, 0.5, 0], ["Ir", "1d", 0.5, 0, 0.5]], "relaxed_in": "r²SCAN", "starting_structure": "a calculated one from the Alexandria database"}, "values": {"log_moment_slope_with_log_volume": 4.31, "hydrostatic_bulk_modulus_GPa": 270}, "ground_state": {"method": "r²SCAN", "program": "our DFT code", "energy_above_hull_meV_per_atom": 67, "magnetic_order": "antiferromagnetic"}, "repeats": [{"of": "a calculation under pressure", "report": ["This is VASP's calculation of the response to pressure, in r²SCAN, after the crystal was relaxed again.", "Under pressure: with 2% less and more volume (steps of 0.02 in ln V), and the shape and atoms relaxed, in the same magnetic order, the pressure changes by +5.62 and −5.16 GPa, which is a bulk modulus of 270 GPa.", "The integral of the spin density's size, which is 0.40 μB per atom, changes by −8.96% when squeezed and by +7.78% when stretched, so d ln m/d ln V is 4.19.", "To allow for noise, this repeat takes a kink 1.5 times as large as a first run would. It may leave a strained cell's shape less fully relaxed."], "run_times": {"this_calculation": ["The learned potential PET-OMat, finite-difference Hessian to precondition DFT's relaxation, 6 runs (8 atoms): 1 to 9 s each on 4 vCPUs (AMD EPYC), summing to 14 s."]}}], "notes_on_the_results": {"notes": ["With 2% less and more volume (steps of 0.02 in ln V), and the shape and atoms relaxed, in the same magnetic order, the pressure changes by +5.64 and −5.16 GPa, which is a bulk modulus of 270 GPa. Each 1% of volume changes a by 0.30%, b by 0.38% and c by 0.32%.", "The integral of the spin density's size, which is 0.40 μB per atom, changes by −9.25% when squeezed and by +7.99% when stretched, so d ln m/d ln V is 4.31."]}, "run_times": {"this_property": ["Our DFT code, r²SCAN relaxation in a fixed cell, 6 runs (8 atoms, 900 k-points, spin-polarised, 1 step): 18 to 21 s each on 16 vCPUs (AMD EPYC), summing to 1.9 min."]}}